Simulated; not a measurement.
{"formula": "Bi2WO6", "space_group": "P4_2/mnm", "property": "refractive index and optical absorption", "method": {"name": "r²SCAN by independent particles, moved to HSE06's gap, without excitons, local fields, phonons or spin–orbit coupling", "program": "dft", "known_error": "In our tests on 54 crystals with direct gaps over 1.2 eV, it missed the refractive index measured below the gap by 3% on average, while Abbe numbers were about a quarter too high, and absorption near the edge was often only half the measured."}, "notes": ["If p, d or f levels of Bi and W form a band edge, spin–orbit coupling mixes them, which can shrink the spread between polarisations.", "The onsets share the error of HSE06's gap. In our tests on 25 oxides of early transition metals to which it gave 2 to 4 eV, HSE06 missed the measured gap, mostly an edge of absorption, by 0.4 eV on average, and was usually too wide.", "The remaining notes are on the crystal's structure and ground state.", "The gap in r²SCAN is typically 20 to 30% too narrow, by our tests.", "With spin–orbit coupling a gap in r²SCAN is usually too narrow, so it needn't be nearer the real one than the gap without."], "caution": "Some of these results are doubtful; see the notes after them.", "values": {"refractive_index_at_long_wavelengths": 2.6, "electronic_permittivity": 6.77, "refractive_index_at_589_nm": 2.86, "refractive_index_at_589_nm_by_polarisation": {"across c": 2.69, "along c": 3.17}, "birefringence_at_long_wavelengths": 0.341, "birefringence_at_589_nm": 0.483, "abbe_number": null, "onset_of_direct_absorption_at_1_per_μm_eV": 2.74, "onset_above_band_gap_eV": 0.36, "onset_of_direct_absorption_at_10_per_μm_eV": 2.94, "direct_absorption_at_589_nm_per_μm": 0, "efficiency_of_an_ideal_solar_cell_0.5_μm_thick_by_direct_absorption_percent": 6.7}, "structure": {"cell": {"a": 5.035, "c": 10.352}, "sites": [["Bi", "4e", 0, 0, 0.3363], ["W", "2a", 0, 0, 0], ["O", "4f", 0.2751, 0.2751, 0], ["O", "8j", 0.3189, 0.3189, 0.363]], "relaxed_in": "r²SCAN", "starting_structure": "a calculated one from the Alexandria database"}, "ground_state": {"method": "r²SCAN", "program": "dft", "energy_above_hull_meV_per_atom": 128, "magnetic_order": "none"}, "notes_on_the_results": {"notes": ["Every transition is moved up by 0.60 eV, which makes the least direct gap 2.73 eV, as in HSE06. The band gap in HSE06 is 2.39 eV, and without phonons nothing is absorbed between the two.", "The transition across r²SCAN's least direct gap, at Γ, is allowed: its Kane energy 2|p|²/m is 3.15 eV, as a mean over polarisations (0.00 across c and 9.5 along c).", "Some polarisation reaches 1 per μm at 2.73 eV, and at 2.84 eV all of them do, a spread of 0.12 eV. By axis, it is first reached at 2.84 eV across c and 2.73 eV along c.", "Up to 10 eV, the mean ε₂, smoothed by 0.1 eV, has 5 peaks, of which the lowest in energy and the most prominent are 7.1 at 3.3 eV, 8.2 at 3.8 eV, 8.4 at 5.4 eV and 7.5 at 6.3 eV.", "The mean index rises by 0.2953 from 656 to 486 nm, for an Abbe number of 6.3, which doesn't count, since the crystal absorbs at or near those wavelengths.", "Sunlight (AM1.5G) offers 7.7 mA/cm² above the band gap of 2.39 eV, of which a film 500 nm thick on a mirror, with no reflection at its front, absorbs 3.5 by direct transitions. With only the radiative loss of a perfect absorber with that gap, a film's efficiency would be 6.7%. With so indirect a gap a real film also absorbs with a phonon's help, as silicon does, and could be far more efficient.", "Spin–orbit coupling, which is left out, narrows the least direct gap by 0.39 eV, and may move the onsets by as much. A solar cell's efficiency could be far from this one.", "The remaining notes are on the crystal's structure and ground state.", "The crystal lies 128 meV per atom above another structure of this formula, a measured one (COD 2108252) in space group Pca2_1."]}, "run_times": {"this_property": ["HSE06 single point with band energies (18 atoms, 75 k-points, bands at 7 k-points): 29 s on 16 vCPUs (AMD EPYC).", "r²SCAN single point with independent-particle optics (18 atoms, 64 k-points, 146 bands, k·p interpolation between the k-points): 58 s on 4 vCPUs (AMD EPYC).", "r²SCAN single point with independent-particle optics (18 atoms, 64 k-points, 1 k-point for the optics, 37 empty bands): 16 s on 4 vCPUs (AMD EPYC).", "Together these used 13 vCPU-minutes."]}}